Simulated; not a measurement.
{"formula": "Li3CrO4", "space_group": "P2_12_12_1", "property": "dielectric response", "method": {"name": "r²SCAN+U (U = 1 eV on Cr) finite displacements for the vibrations and the Born charges, by forces and Berry phases, and HSE06 perturbation theory for the electronic permittivity, at 0 K, in its magnetic order", "program": "dft", "known_error": "In our tests of this method on magnetic insulators in which HSE06 gave a value, most of them with a U, the electronic permittivity was typically 5% from the measured one (12 crystals, whose mean errors reached 10%), and the static one typically 7% (15, many measured at room temperature, whose mean errors reached 21%)."}, "notes": ["Perturbation theory here doesn't take r²SCAN with spin, so the electronic permittivity is HSE06's, on the same structure.", "The indices and the reflectance, at normal incidence, hold well below the gap and above the vibrations, and the polarisability is by Clausius and Mossotti's relation. A single permittivity is a mean over directions, and the single index and the reflectance follow from the mean electronic permittivity. The principal indices are listed lowest first, and the birefringence is their spread.", "Tensors have x along a and y in the plane of a and b, and a Born tensor is that of the atom at its site's listed position, with a row for each direction of the field. An element's sites are numbered in the structure's order.", "The listed frequencies are harmonic, at Γ and transverse, with each degenerate set given once. Stability away from Γ wasn't calculated.", "The static permittivity is for a cell that keeps its shape, so it leaves out any part from a piezoelectric strain.", "The remaining notes are on the crystal's structure and ground state.", "r²SCAN+U can choose the wrong magnetic order, or give one to a crystal that really has none.", "With a U, an order of the d orbitals can distort a crystal far more than it really does."], "caution": "Some of these results are doubtful; see the notes after them.", "structure": {"cell": {"a": 5.026, "b": 6.281, "c": 10.775}, "sites": [["Li", "4a", 0.1872, 0.2465, 0.4156], ["Li", "4a", 0.1926, 0.754, 0.4168], ["Li", "4a", 0.1973, 0.0034, 0.172], ["Cr", "4a", 0.1847, 0.4974, 0.6637], ["O", "4a", 0.1548, 0.9981, 0.8375], ["O", "4a", 0.1993, 0.2818, 0.0896], ["O", "4a", 0.2043, 0.4972, 0.3122], ["O", "4a", 0.2146, 0.7256, 0.0879]], "relaxed_in": "r²SCAN+U (U = 1 eV on Cr)", "starting_structure": "a calculated one from the Materials Cloud three-dimensional crystals database, as copied in the data set Massive Atomic Diversity"}, "values": {"static_permittivity": 7.27, "electronic_permittivity": 3.06, "ionic_permittivity": 4.2, "refractive_index": 1.75, "principal_refractive_indices": [1.724, 1.762, 1.766], "birefringence": 0.042, "reflectance_below_the_gap": 0.074, "electronic_polarisability_Å3_per_formula_unit": 8.28, "static_permittivity_tensor": [[8.61, 0, 0], [0, 6.86, 0], [0, 0, 6.34]], "electronic_permittivity_tensor": [[3.12, 0, 0], [0, 3.1, 0], [0, 0, 2.97]], "born_charges_e": [{"site": "Li1", "mean": 1.13, "tensor": [[1.18, -0.25, -0.16], [0.18, 0.95, 0.24], [0.14, -0.11, 1.25]]}, {"site": "Li2", "mean": 1.14, "tensor": [[1.09, 0.23, -0.13], [-0.16, 0.99, -0.15], [0.16, 0.13, 1.35]]}, {"site": "Li3", "mean": 1.09, "tensor": [[1.15, -0.02, 0.34], [0, 1.38, 0], [-0.08, -0.02, 0.74]]}, {"site": "Cr", "mean": 3.26, "tensor": [[3.3, -0.55, -0.29], [-0.73, 3.39, -0.42], [-0.06, -0.38, 3.09]]}, {"site": "O1", "mean": -1.69, "tensor": [[-3.06, -0.1, 0.01], [-0.16, -1.02, -0.14], [-0.2, -0.1, -0.97]]}, {"site": "O2", "mean": -1.7, "tensor": [[-1.2, -0.11, -0.3], [-0.31, -2.22, -0.85], [-0.3, -0.9, -1.67]]}, {"site": "O3", "mean": -1.51, "tensor": [[-1.19, 0.17, 0.18], [0.22, -1.13, -0.21], [0.37, -0.12, -2.22]]}, {"site": "O4", "mean": -1.72, "tensor": [[-1.27, 0.46, -0.31], [0.79, -2.33, 0.74], [-0.25, 0.7, -1.57]]}], "infrared_active_frequencies_cm-1": [92, 121, 126, 129, 144, 156, 163, 165, 208, 211, 219, 225, 238, 244, 246, 268, 281, 299, 303, 305, 305, 317, 318, 328, 331, 340, 346, 350, 350, 355, 359, 367, 372, 384, 384, 388, 411, 414, 434, 435, 441, 457, 461, 462, 471, 476, 481, 482, 489, 489, 490, 498, 499, 506, 509, 511, 571, 749, 762, 775, 780, 781, 797, 818, 826, 846, 854, 858, 918], "permittivity_that_each_adds": [0.04, 0.01, 0.0, 0.02, 0.0, 0.01, 0.04, 0.01, 0.0, 0.0, 0.01, 0.0, 0.0, 0.0, 0.0, 0.0, 0.01, 0.02, 0.03, 0.63, 0.0, 0.01, 0.03, 0.01, 0.11, 0.0, 0.1, 0.02, 0.0, 0.01, 0.27, 0.07, 0.33, 0.05, 0.0, 0.03, 0.19, 0.11, 0.09, 0.21, 0.34, 0.0, 0.02, 0.32, 0.01, 0.02, 0.05, 0.01, 0.08, 0.02, 0.06, 0.02, 0.01, 0.01, 0.03, 0.01, 0.0, 0.16, 0.01, 0.2, 0.0, 0.01, 0.0, 0.08, 0.08, 0.03, 0.03, 0.08, 0.0], "other_optical_frequencies_cm-1": [80, 126, 137, 182, 196, 237, 258, 292, 295, 321, 342, 375, 405, 420, 444, 454, 468, 484, 488, 497, 768, 774, 839, 859], "highest_polar_longitudinal_frequency_cm-1": 937}, "ground_state": {"method": "r²SCAN+U", "program": "dft", "energy_above_hull_meV_per_atom": 6, "magnetic_order": "ferromagnetic"}, "notes_on_the_results": {"notes": ["Of the 4.20 that the ions add to the mean permittivity, 0.63 comes from the vibration at 305 cm⁻¹ (kinetic energy 61% Li and 33% O) and 0.34 from that at 441 cm⁻¹ (80% Li and 17% O). The polar vibrations' mean frequency, weighted by what each adds and taken over inverse squares, is 389 cm⁻¹. That leaves out those under 163 cm⁻¹, which together add only 0.09.", "The lowest optical vibration's kinetic energy is 47% O, 40% Cr and 13% Li, and the highest one's 69% O and 29% Cr.", "Where the gap without exact exchange is narrow or closed, as it is here, HSE06's electronic permittivity can be far off.", "For comparison, the crystal was relaxed again and calculated wholly in PBEsol, with a U of 2.8 eV on Cr. Its volume there is 0.2% larger. Its gap on the k-mesh is then 0.53 eV. That gives a mean electronic permittivity of 4.51 and a static one of 9.14, with the lowest vibration at 76 cm⁻¹. That relaxation, and any run in PBEsol with phonons or Berry phases, count in this record's times, but not in its values.", "The remaining notes are on the crystal's structure and ground state.", "The crystal's relaxation began in space group Pnma with 32 atoms in the primitive cell, and didn't keep that symmetry.", "The crystal lies 6 meV per atom above another structure of this formula, one from the Materials Project in space group Pmn2_1.", "In our tests on oxides of tetravalent or pentavalent Cr, so narrow a gap in r²SCAN with a U was typically a quarter of HSE06's. So it may be several times too narrow, though the only one that we could set against measurement was too wide."]}, "run_times": {"this_property": ["r²SCAN+U finite-difference Γ-point phonons with their ground state (32 atoms, 120 k-points, spin-polarised): 32 min on 16 vCPUs (AMD EPYC).", "r²SCAN+U single point with Berry-phase polarisation, 49 runs (32 atoms, 192 k-points, spin-polarised): 57 s to 2.1 min each on 16 vCPUs (AMD EPYC), summing to 74 min.", "HSE06 single point (32 atoms, 24 k-points, spin-polarised): 14 min on 16 vCPUs (AMD EPYC).", "HSE06 DFPT permittivity and Born charges with their ground state (32 atoms, 24 k-points, further k-points of its own for the field's response, spin-polarised): 6.1 min on 32 vCPUs (AMD EPYC).", "PBEsol+U single point, 2 runs (32 atoms, 36 k-points, spin-polarised): 37 to 44 s each on 4 vCPUs (AMD EPYC).", "PBEsol+U single point (32 atoms, 128 k-points, spin-polarised): 32 s on 16 vCPUs (AMD EPYC).", "PBEsol+U search for the lowest filling of the orbitals (32 atoms, 8 k-points, spin-polarised, light settings): 3.4 min on 4 vCPUs (AMD EPYC).", "PBEsol+U relaxation, 2 runs (32 atoms, spin-polarised): 21 s (120 k-points, 2 steps) and 55 s (60 k-points, 8 steps) on 16 vCPUs (AMD EPYC).", "PBEsol+U single point with band energies, 2 runs (32 atoms, 120 k-points, spin-polarised): 30 s (bands at 17 k-points) and 49 s (bands at 90 k-points) on 16 vCPUs (AMD EPYC).", "PBEsol+U DFPT Γ-point phonons, permittivity and Born charges with their ground state (32 atoms, 120 k-points, further k-points of its own for the field's response, spin-polarised): 17 min on 16 vCPUs (AMD EPYC).", "Together these used 41 vCPU-hours."]}}